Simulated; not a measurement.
{"formula": "SrCo2AsN", "space_group": "Cmcm", "property": "altermagnetism and spin splitting", "method": {"name": "r²SCAN", "program": "dft", "known_error": "Its classing of a given order agreed with a second analysis for all 137 antiferromagnets in our tests, so it is as sure as the calculated order and structure."}, "notes": ["In the calculated order, spins are opposed in all of the Co–Co pairs at 2.71 Å and in none at 2.90 Å. The real crystal's pattern can be another.", "The remaining notes are on the crystal's structure and ground state.", "r²SCAN can give a metal moments that are too large, or that the real one lacks, and can choose the wrong order.", "r²SCAN puts the magnetic metals Cr, Fe and Co too low in energy beside many of their compounds, so this crystal's energy above the hull may be too high."], "values": {"is_altermagnet": false, "largest_spin_moment_within_a_sphere_μB": 1.43, "best_other_order_less_best_altermagnet_meV_per_magnetic_atom": -60}, "structure": {"cell": {"a": 3.875, "b": 11.039, "c": 6.92}, "sites": [["Sr", "4c", 0, 0.4526, 0.25], ["Co", "8f", 0, 0.1582, 0.0539], ["As", "4c", 0, 0.7298, 0.25], ["N", "4a", 0, 0, 0]], "relaxed_in": "r²SCAN", "starting_structure": "a calculated one from the Alexandria database"}, "ground_state": {"method": "r²SCAN", "program": "dft", "energy_above_hull_meV_per_atom": 36, "magnetic_order": "antiferromagnetic"}, "notes_on_the_results": {"notes": ["It isn't an altermagnet, since a translation takes one spin's atoms to the other's, which makes the two spins' bands the same at every k-point. Of the orders that were searched, the best altermagnet lies 60 meV per Co higher."]}}